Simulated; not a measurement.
{"formula": "URhIn", "space_group": "P-62m", "property": "surface energy and work function", "of": {"face": "(0 0 0 1)", "terminations": ["Rh2In3, with U3Rh at 1.98 Å beneath it as cut", "U3Rh, with Rh2In3 at 1.97 Å beneath it as cut"]}, "method": {"name": "r²SCAN on a slab", "program": "dft", "known_error": "In our r²SCAN tests on four faces of Fe and Ni, work functions were 0.25 to 1.0 eV too low, and Fe's mean surface energy matched measurement; other magnets' are untested."}, "notes": ["The slab was started in the crystal's magnetic order, and no other was tried at the face.", "Its f electrons can settle in other orbitals than the crystal's, which isn't checked directly. In our tests that moved a metal's surface energy by about 0.1 J/m², and made an oxide's far too high.", "The surface stress is rough: in our test on one face of a metal, it went from 0.8 to 1.9 N/m with the mesh and the thickness.", "The moments are sizes, for each element's outermost atoms, however deep those lie. Each is within a sphere whose radius is about 0.4 of its atom's shortest bond, so a change in that bond at the face changes the value by that alone.", "The slab's two sides differ, so its energy and stress are their means, and any pair of numbers is in the order of the terminations.", "The slab is bare and stoichiometric. A learned potential (PET-OMat) chose its cut and starting positions, from which r²SCAN relaxed it, with its middle held. A reconstruction may have been missed, and no other thickness was tried.", "The values leave out spin–orbit coupling.", "The remaining notes are on the crystal's structure and ground state.", "A partly filled 5f shell has several states in r²SCAN, and a calculation can end in one that is up to 0.1 eV per atom above the lowest, with another gap and another ranking of the magnetic orders. In our tests, r²SCAN's volumes for metals with moments on uranium ran from 4% too small to 7% too large.", "DFT can miss strong correlation in the 5f bands of uranium, so the real states at the Fermi level may be quite different.", "r²SCAN can give a metal moments that are too large, or that the real one lacks, and can choose the wrong order."], "caution": "Some of these results are doubtful; see the notes after them.", "values": {"mean_surface_energy_J_per_m2": 1.39, "work_function_eV": [4.06, 2.88], "mean_tensile_surface_stress_averaged_over_directions_N_per_m": 1.2, "outer_atoms_move_out_from_slab_middle_A": [{"Rh": -0.42, "In": 0.1}, {"U": -0.07, "Rh": 0.14}], "moment_within_spheres_of_topmost_atoms_μB": [{"U": 2.01}, {"U": {"least": 1.94, "greatest": 2.62}}], "their_moment_within_spheres_in_the_crystal_μB": [{"U": 2.23}, {"U": 2.23}]}, "structure": {"cell": {"a": 7.492, "c": 3.949}, "sites": [["U", "3f", 0.4144, 0, 0], ["Rh", "1a", 0, 0, 0], ["Rh", "2d", "1/3", "2/3", 0.5], ["In", "3g", 0.749, 0, 0.5]], "relaxed_in": "r²SCAN", "starting_structure": "a calculated one from the Materials Project", "slab": {"atoms": 54, "thickness_A": 11.8, "surface_cell": {"a": 7.52, "b": 12.93, "gamma": 90.0}}}, "ground_state": {"method": "r²SCAN", "program": "dft", "energy_above_hull_meV_per_atom": 20, "magnetic_order": "antiferromagnetic"}, "notes_on_the_results": {"notes": ["Those differ slightly, which adds to the error of any difference between the runs, and can by itself fail a check.", "Relaxing forms new U–Rh bonds of 2.40 Å in place of severed ones.", "The cut breaks 18.5 U–In (3.19 to 3.37 Å), 12.3 U–Rh (2.96 to 3.02 Å) and 6.2 Rh–In (2.72 to 2.73 Å) bonds per nm², for the two new faces together.", "The remaining notes are on the crystal's structure and ground state.", "The ground state's moments on uranium are the spins alone, without the orbital moments that spin–orbit coupling brings. The real moments on uranium, and their order, may be quite different, and in many such metals they vanish.", "In its magnetic order, a distortion strains the crystal by up to 0.3% and shifts atoms by up to 0.04 Å, which is averaged out in the structure that is given."]}, "run_times": {"this_property": ["The learned potential PET-OMat, first guess at the structure, which DFT may not use (18 atoms): 7 s on 4 vCPUs (AMD EPYC).", "The learned potential PET-OMat, screening and relaxations of candidate slabs, 3 runs (at most 96 atoms): from 53 s (1 face) to 3.9 min (9 faces) on 16 vCPUs (AMD EPYC), summing to 6.5 min.", "r²SCAN relaxation in a fixed cell, with its SCF unconverged (36 atoms, 25 k-points, spin-polarised, cell with vacuum): 28 min on 16 vCPUs (AMD EPYC).", "r²SCAN relaxation in a fixed cell (36 atoms, 25 k-points, spin-polarised, cell with vacuum, 5 steps): 2.0 h on 32 vCPUs (AMD EPYC).", "r²SCAN single point, with its SCF unconverged (36 atoms, 49 k-points, spin-polarised, cell with vacuum): 45 min on 16 vCPUs (AMD EPYC).", "r²SCAN single point (36 atoms, 49 k-points, spin-polarised, cell with vacuum): 75 min on 32 vCPUs (Intel Xeon).", "r²SCAN single point, 6 runs (spin-polarised): from 3.5 min (18 atoms, 490 k-points) to 33 min (18 atoms, 680 k-points) on 16 vCPUs (AMD EPYC), summing to 69 min.", "r²SCAN single point, 2 runs (spin-polarised): 12 min (36 atoms, 336 k-points) and 36 min (72 atoms, 28 k-points, cell with vacuum) on 32 vCPUs.", "r²SCAN relaxation in a fixed cell (72 atoms, 15 k-points, spin-polarised, cell with vacuum, 20 steps): 72 min on 32 vCPUs (AMD EPYC).", "r²SCAN relaxation in a fixed cell, 3 runs (spin-polarised, cell with vacuum): from 6.1 min (36 atoms, 25 k-points, 5 steps) to 63 min (36 atoms, 25 k-points, 42 steps) on 16 vCPUs (AMD EPYC), summing to 79 min.", "Together these used 229 vCPU-hours.", "These runs were for 5 cuts of its faces together."]}}